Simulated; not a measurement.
{"formula": "PdPS", "space_group": "Pca2_1", "property": "relaxed structure and formation energy", "method": {"name": "r²SCAN", "program": "dft", "known_error": "On compounds other than oxides and halides in our tests, it missed measured formation enthalpies by 0.06 eV per atom and volumes by 1.6% on average. Its competing phases and elements may have used any of our builds. Put on one zero, their energies agreed within 0.13 meV per atom in nine of ten, but about one magnetic run in fifty ended in another state."}, "notes": ["A learned potential took the relaxation's first steps, and DFT finished it. No distortion of lower symmetry was looked for, except any that an order of spins or orbitals brings, so the crystal may be unstable against one.", "The hull is built from a list of measured and predicted phases of these elements, in the same method. Most of those were relaxed by a learned potential and then loosely by DFT, which in a few left the potential's cell as it was.", "In our tests the cohesive energies of 22 transition metals missed by 0.4 eV per atom on average, and a compound carries its elements' errors in proportion.", "The states at the Fermi level are averaged over about 0.1 eV."], "values": {"formation_energy_eV_per_atom": -0.422, "energy_above_hull_meV_per_atom": 90, "cohesive_energy_eV_per_atom": 3.9, "band_gap_eV": 0.0, "states_at_fermi_level_per_eV_per_atom": 0.55, "unenhanced_sommerfeld_coefficient_mJ_per_K2_per_mol_of_atoms": 1.29, "density_g_per_cm3": 5.6, "volume_Å3_per_atom": 16.74, "magnetic_order": "none", "dimensions_of_bonding": 3, "is_polar": true, "nearest_neighbours_Å": {"P–S": 2.1, "Pd–P": 2.4}, "neighbours": {"Pd": "3 P (1 at 2.40 and 2 at 2.41 Å) and 3 S (2 at 2.54 and 1 at 2.56 Å) [PdP₃S₃ octahedron, angles 84 to 96°]", "P": "1 S at 2.10 Å and 3 Pd (1 at 2.40 and 2 at 2.41 Å)", "S": "1 P at 2.10 Å and 3 Pd (2 at 2.54 and 1 at 2.56 Å)"}, "lowest_mixture_of_other_formulas": [{"formula": "PdP2", "space_group": "C2/c", "share_of_atoms": 0.417, "formation_energy_eV_per_atom": -0.497, "structure_is_from": "the Materials Project"}, {"formula": "Pd3P2S8", "space_group": "P-3m1", "share_of_atoms": 0.361, "formation_energy_eV_per_atom": -0.399, "structure_is_from": "the Materials Project"}, {"formula": "PdS", "space_group": "P4_2/m", "share_of_atoms": 0.222, "formation_energy_eV_per_atom": -0.467, "structure_is_from": "the Materials Project"}], "energy_above_that_mixture_meV_per_atom": 32}, "measured": ["Measured on PdPS (Pbcn): band gap 1.4 eV (single crystal, 300 to 450 K, thermal gap, twice the activation energy, resistivity vs temperature).", "Measured on PdPS (Pbcn): density 5.13 g/cm³ (single crystal, directly measured).", "Measured on PdPS (Pbcn): density 5.23 g/cm³ (single crystal, from lattice constants, X-ray diffraction).", "Measured on PdPS (Pbcn): optical gap 1.38 eV (single crystal, 298 K, optical transmission)."], "structure": {"cell": {"a": 5.827, "b": 5.895, "c": 5.849}, "sites": [["Pd", "4a", 0.0094, 0.2366, 0], ["P", "4a", 0.1052, 0.1395, 0.3892], ["S", "4a", 0.1008, 0.6483, 0.0931]], "relaxed_in": "r²SCAN", "before_relaxation": {"source": "a calculated one from the Alexandria database", "space_group": "Pca2_1", "cell": {"a": 5.859, "b": 5.935, "c": 5.847}, "sites": [["Pd", "4a", 0.0078, 0.2376, 0], ["P", "4a", 0.1058, 0.1399, 0.3894], ["S", "4a", 0.1005, 0.6491, 0.096]]}}, "notes_on_the_results": {"notes": ["Through its 3 S, Pd shares corners with 6 Pd (Pd–S–Pd 111 to 114°). That count leaves out P.", "The formation energy is relative to fcc Pd (ferromagnetic in r²SCAN, unlike the real metal; the moments lower that metal by about 10 meV per Pd atom), black P (measured enthalpies usually start from red P or else from white P, which lies higher) and orthorhombic S₈.", "The crystal lies 90 meV per atom above another structure of this formula, one from the Materials Project in space group Pbcn. That structure has a formation energy of −0.512 eV per atom and 18.7 Å³ per atom, and is listed with 24 atoms in its primitive cell. On its own mesh of k-points, that structure's gap is 1.2 eV in r²SCAN. The Materials Project or the COD lists a sample in that space group.", "No lower state came from starting with parallel or opposed spins."]}, "run_times": {"relaxation_and_ground_state": ["The learned potential PET-MAD, first guess at the structure, which DFT may not use (12 atoms): 13 s on 4 vCPUs (AMD EPYC).", "r²SCAN single point, 7 runs (12 atoms): from 23 s (150 k-points, light settings) to 66 s (432 k-points) on 4 vCPUs (Intel Xeon), summing to 5.4 min.", "r²SCAN single point, 5 runs (spin-polarised, light settings): from 16 s (12 atoms, 150 k-points) to 27 s (24 atoms, 72 k-points) on 16 vCPUs (Intel Xeon), summing to 1.9 min.", "r²SCAN relaxation, 2 runs (12 atoms, 5 steps): 14 s (200 k-points) and 34 s (432 k-points) on 16 vCPUs (Intel Xeon).", "r²SCAN single point with band energies (12 atoms, 250 k-points, bands at 189 k-points): 21 s on 16 vCPUs (Intel Xeon).", "Together these used 70 vCPU-minutes."]}}